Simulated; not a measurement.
{"formula": "MgAl2(PO4)2(OH)2·8H2O", "space_group": "P-1", "property": "orbital make-up of the electronic states", "method": {"name": "r²SCAN, with Löwdin's projections of the states", "program": "our DFT code", "known_error": "In our tests on 61 crystals, our DFT code and VASP agreed within 0.05 eV on a centre and 1 point on a share nine times in ten, but another choice of orbitals often changes a share by 10 to 60% of itself, and typically moves a centre by 0.1 eV, or by 0.3 for an early metal's d and 0.7 for a metal's p."}, "notes": ["Our DFT code projects the states on free atoms' orbitals, made orthogonal by Löwdin's method, and our own script averages over energy, so counts and shares are approximate.", "A shell's centre is the mean energy of the middle 80% of its filled states, over all its element's atoms, and its marks are the means around their 10% and 90% points. Its count includes its share of the bonds, so a formally empty shell has one too.", "What a shell has below the lowest energy that is counted, as in the 2s bands of N, O and F, is left out, so its count can be short.", "Energies are from the valence-band top, and states are counted down to −12 eV. A shell may have gaps between its marks, so its centre is a mean and needn't be a level. Weight in a distant band can pull a mark far out, and the centre too.", "The shares of the highest filled and the lowest empty state are means over any states that are degenerate with them. Those within 0.3 eV can differ, since a flatter band nearby can outweigh that state.", "The remaining notes are on the crystal's structure and ground state.", "The gap in r²SCAN is typically 20 to 30% too narrow, by our tests."], "caution": "Some of these results are doubtful; see the notes after them.", "values": {"filled_shells": {"Al 3p": {"electrons_per_atom": 0.7, "centre_eV": -4.77, "lower_mark_eV": -7.5, "upper_mark_eV": -2.3}, "H 1s": {"electrons_per_atom": 0.4, "centre_eV": -6.71, "lower_mark_eV": -7.8, "upper_mark_eV": -4.1}, "P 3p": {"electrons_per_atom": 1.1, "centre_eV": -4.94, "lower_mark_eV": -6.5, "upper_mark_eV": -2.5}, "O 2p": {"electrons_per_atom": 5.1, "centre_eV": -3.23, "lower_mark_eV": -7.2, "upper_mark_eV": -0.7}}, "shares_within_0.3_eV_of_the_valence_band_top_percent": {"O 2p": 99, "the rest": 1}, "shares_within_0.3_eV_of_the_conduction_band_bottom_percent": {"H 1s": 46, "O 2p": 3, "Al 3p": 1, "the rest": 50}, "shares_of_the_highest_filled_state_percent": {"O 2p": 99, "the rest": 1}, "shares_of_the_lowest_empty_state_percent": {"H 1s": 46, "O 2p": 2, "the rest": 52}}, "structure": {"cell": {"a": 5.228, "b": 6.937, "c": 10.152, "alpha": 97.16, "beta": 101.46, "gamma": 110.82}, "sites": [["Mg", "1a", 0, 0, 0], ["Al", "1f", 0.5, 0, 0.5], ["Al", "1h", 0.5, 0.5, 0.5], ["H", "2i", 0.0949, 0.5768, 0.2648], ["H", "2i", 0.0795, 0.6538, 0.8177], ["H", "2i", 0.1679, 0.672, 0.5128], ["H", "2i", 0.1839, 0.393, 0.948], ["H", "2i", 0.3092, 0.9416, 0.2033], ["H", "2i", 0.3294, 0.4077, 0.1], ["H", "2i", 0.312, 0.4963, 0.7225], ["H", "2i", 0.392, 0.3049, 0.6753], ["H", "2i", 0.4653, 0.0056, 0.8796], ["P", "2i", 0.0141, 0.925, 0.6673], ["O", "2i", 0.0785, 0.5101, 0.8051], ["O", "2i", 0.0887, 0.9086, 0.8185], ["O", "2i", 0.1278, 0.2971, 0.4264], ["O", "2i", 0.1833, 0.9545, 0.351], ["O", "2i", 0.2529, 0.3149, 0.0101], ["O", "2i", 0.2918, 0.0462, 0.6295], ["O", "2i", 0.3303, 0.9446, 0.1098], ["O", "2i", 0.3552, 0.7087, 0.4967], ["O", "2i", 0.4568, 0.4612, 0.6854]], "relaxed_in": "r²SCAN", "starting_structure": "a measured one from the Crystallography Open Database"}, "ground_state": {"method": "r²SCAN", "program": "our DFT code", "energy_above_hull_meV_per_atom": 0, "magnetic_order": "none"}, "notes_on_the_results": {"notes": ["The rest of the states lies in shells that aren't named, such as most elements' outer s, or in no orbital, as between the atoms. At the conduction-band bottom it is so large that the named shells are a poor description. Most metals' empty p shells aren't projected on, so their neighbours' counts and shares take in part of that weight."]}, "run_times": {"this_property": ["Our DFT code, r²SCAN single point with density of states (41 atoms, 72 k-points, 648-point k-mesh for the density of states): 51 s on 16 vCPUs (AMD EPYC)."]}}